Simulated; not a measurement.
{"material": "amorphous Sn₀.₆Hf₀.₄O₂ on Si", "family": "amorphous insulators on silicon, germanium and other cubic channels", "design": {"channel": "Si", "host": "Sn", "guest": "Hf", "share": 0.4, "nitrogen": 0}, "what": "one cell of amorphous Sn₀.₆Hf₀.₄O₂", "formula": "Hf14Sn21O70", "method": "Quenched from the melt with the learned potential PET-MAD, which also gave the vibrations, and relaxed with its cell in r²SCAN (our DFT code). The gap with vibrations is from one snapshot, so its difference from the gap at rest is noisy. A gap is at Γ. It passes over one filled level for every 20 anions, and up to as many empty ones that are spread over fewer than ten atoms. The optical permittivity is from r²SCAN in VASP.", "check_against_measurements": {"summary": "This method failed its check, against internal photoemission from one group on 12 channels and photoemission from seven groups on silicon. Between channels, a change in the insulator's conduction edge over the channel's valence edge was 0.68 eV off (root mean square), where 0.5 was allowed and predicting no change gives 0.70. A change of insulator was 0.69 eV off for electrons, against 0.64, and 0.87 for holes, against 0.92. Without silica, both were about twice as far off as predicting no change. Against internal photoemission, the conduction edges of insulators other than silica lay 0.5 eV too low on silicon, on average, and 0.5 eV too high on germanium. Barriers for holes were 0.7 eV too high on average, and Al₂O₃'s and HfO₂'s on silicon 0.9 to 2.3 eV too high. Nine of the alloy channels weren't compared, SiGe among them. The channel's gap, which the barrier for electrons subtracts, is unchecked, as are the density, the permittivity and the bonds.", "properties": {}}, "caveats": ["By our own rule, a cell is partly crystallised if its cations' strongest Bragg peak is over half a perfect crystal's. Glassy ones have 0.15 to 0.4 of it, and some lie between.", "The hybrid's gaps of these glasses can miss those of real films by about 2 eV either way. Silica's is 9.9 eV against a measured 8.9 (Afanas'ev and Stesmans, 2000)."], "quench_ps": 14.1, "partly_crystallised": false, "density_g_cm3": 6.947, "optical_permittivity_zz": 3.846, "gap_ev": {"r2scan": 2.602, "hse06": 3.646, "dielectric_dependent_pbe0": 4.485, "dielectric_dependent_pbe0_with_vibrations": 4.225}, "cations": {"Hf": {"anions_around": 6.286, "median_bond_angstrom": 2.101}, "Sn": {"anions_around": 5.571, "median_bond_angstrom": 2.063}}, "largest_force_left_ev_angstrom": 0.041, "structure_from_learned_potential": {"lattice_angstrom": [[11.36, 0.0, 0.0], [0.0, 11.36, 0.0], [0.0, 0.0, 11.36]], "sites_fractional": [["O", 0.0432, 0.8814, 0.7684], ["O", 0.1633, 0.0557, 0.021], ["O", 0.8638, 0.8485, 0.1965], ["O", 0.5979, 0.7135, 0.2662], ["O", 0.1796, 0.3106, 0.7539], ["O", 0.4114, 0.8455, 0.6508], ["Hf", 0.2057, 0.1918, 0.8903], ["Sn", 0.5512, 0.2747, 0.8762], ["Sn", 0.6728, 0.6054, 0.3963], ["Hf", 0.7723, 0.3026, 0.5079], ["Hf", 0.8839, 0.4277, 0.2371], ["Hf", 0.5307, 0.5965, 0.1337], ["Sn", 0.8534, 0.1229, 0.2795], ["O", 0.4607, 0.9007, 0.8875], ["O", 0.894, 0.0801, 0.1113], ["O", 0.4992, 0.6839, 0.7826], ["Sn", 0.439, 0.0001, 0.7464], ["O", 0.4433, 0.8974, 0.3968], ["O", 0.1744, 0.2945, 0.0323], ["Sn", 0.5164, 0.2241, 0.591], ["O", 0.3786, 0.2702, 0.9326], ["O", 0.4088, 0.0315, 0.0823], ["Sn", 0.2967, 0.9287, 0.9979], ["Hf", 0.0893, 0.1659, 0.1454], ["O", 0.2466, 0.2255, 0.2234], ["O", 0.9826, 0.6925, 0.7061], ["O", 0.6493, 0.6238, 0.0045], ["O", 0.6674, 0.1517, 0.5241], ["O", 0.4708, 0.7525, 0.0701], ["O", 0.2105, 0.5657, 0.3616], ["Sn", 0.321, 0.4045, 0.6981], ["Sn", 0.8807, 0.5886, 0.6043], ["O", 0.8656, 0.7556, 0.976], ["Sn", 0.1212, 0.4538, 0.4661], ["O", 0.5868, 0.3548, 0.4864], ["O", 0.4424, 0.0506, 0.5739], ["O", 0.4768, 0.1674, 0.381], ["O", 0.0383, 0.0857, 0.2934], ["Hf", 0.8268, 0.8679, 0.4955], ["O", 0.9881, 0.9437, 0.4819], ["O", 0.1746, 0.974, 0.6026], ["O", 0.1434, 0.2806, 0.4504], ["O", 0.5783, 0.9565, 0.2394], ["Sn", 0.3128, 0.9309, 0.504], ["O", 0.5601, 0.498, 0.2949], ["O", 0.3821, 0.3793, 0.3366], ["O", 0.1968, 0.8109, 0.4283], ["Hf", 0.3886, 0.5429, 0.4042], ["O", 0.4058, 0.4845, 0.0922], ["O", 0.7762, 0.9888, 0.3754], ["Hf", 0.8676, 0.7925, 0.7971], ["O", 0.8982, 0.2014, 0.432], ["O", 0.8269, 0.3112, 0.6682], ["Sn", 0.5778, 0.7563, 0.6321], ["O", 0.2841, 0.4898, 0.5476], ["O", 0.3474, 0.2672, 0.5718], ["O", 0.2805, 0.8565, 0.1755], ["O", 0.6652, 0.3972, 0.9122], ["O", 0.0681, 0.6762, 0.1741], ["O", 0.0083, 0.1572, 0.6358], ["Hf", 0.0693, 0.0959, 0.4743], ["O", 0.492, 0.3582, 0.7243], ["O", 0.6333, 0.1559, 0.9699], ["O", 0.8756, 0.5233, 0.0789], ["O", 0.8608, 0.9672, 0.8788], ["O", 0.7478, 0.3542, 0.315], ["Sn", 0.3398, 0.3261, 0.1038], ["Sn", 0.8324, 0.9319, 0.0464], ["Sn", 0.9916, 0.3189, 0.7343], ["Sn", 0.8971, 0.6874, 0.1487], ["O", 0.776, 0.4903, 0.5015], ["O", 0.2404, 0.0684, 0.412], ["Hf", 0.7948, 0.5054, 0.9124], ["Sn", 0.3064, 0.2285, 0.3955], ["O", 0.5182, 0.6306, 0.5027], ["Hf", 0.5898, 0.7831, 0.9285], ["O", 0.6828, 0.8125, 0.7772], ["Hf", 0.569, 0.0846, 0.1101], ["O", 0.9342, 0.4206, 0.861], ["O", 0.5006, 0.26, 0.1513], ["O", 0.0162, 0.4596, 0.6097], ["Hf", 0.5957, 0.0193, 0.4095], ["O", 0.2943, 0.0493, 0.8324], ["O", 0.8065, 0.6, 0.2779], ["Sn", 0.3197, 0.7001, 0.7811], ["O", 0.9541, 0.2773, 0.1836], ["O", 0.2454, 0.788, 0.9119], ["O", 0.0258, 0.1766, 0.8573], ["O", 0.8523, 0.9203, 0.6594], ["O", 0.3743, 0.6694, 0.2744], ["O", 0.6594, 0.9198, 0.0252], ["Sn", 0.4562, 0.8314, 0.2336], ["O", 0.9901, 0.468, 0.3585], ["O", 0.7348, 0.7043, 0.5439], ["O", 0.6732, 0.1531, 0.2575], ["Sn", 0.196, 0.7271, 0.2744], ["Sn", 0.9701, 0.0368, 0.7593], ["Hf", 0.0818, 0.8103, 0.5981], ["O", 0.9488, 0.7225, 0.4926], ["O", 0.545, 0.1416, 0.752], ["O", 0.2189, 0.7172, 0.6429], ["O", 0.2999, 0.5303, 0.8128], ["O", 0.6394, 0.8945, 0.53], ["O", 0.7928, 0.6079, 0.7673], ["Sn", 0.5695, 0.311, 0.3089]]}, "structure_after_r2scan": {"lattice_angstrom": [[11.246, 0.022, 0.017], [0.022, 11.516, -0.054], [0.017, -0.054, 11.28]], "sites_fractional": [["O", 0.0478, 0.8798, 0.7727], ["O", 0.1609, 0.0538, 0.0182], ["O", 0.8634, 0.843, 0.1999], ["O", 0.6005, 0.7132, 0.2664], ["O", 0.1773, 0.3098, 0.7554], ["O", 0.4146, 0.8507, 0.6504], ["Hf", 0.2071, 0.1896, 0.8883], ["Sn", 0.5539, 0.2729, 0.879], ["Sn", 0.6734, 0.605, 0.3955], ["Hf", 0.7708, 0.3057, 0.5075], ["Hf", 0.8818, 0.4256, 0.2308], ["Hf", 0.5261, 0.5959, 0.1333], ["Sn", 0.8522, 0.1249, 0.2785], ["O", 0.4629, 0.9028, 0.8897], ["O", 0.8952, 0.0724, 0.1125], ["O", 0.4975, 0.6864, 0.7818], ["Sn", 0.4449, 0.0007, 0.7474], ["O", 0.4463, 0.8958, 0.4004], ["O", 0.1714, 0.2914, 0.0319], ["Sn", 0.5161, 0.2246, 0.5929], ["O", 0.3785, 0.2709, 0.9319], ["O", 0.4046, 0.0431, 0.0765], ["Sn", 0.2976, 0.9305, 0.999], ["Hf", 0.0858, 0.1649, 0.1422], ["O", 0.2442, 0.2262, 0.2238], ["O", 0.9865, 0.6927, 0.7041], ["O", 0.6482, 0.6225, 0.0041], ["O", 0.6683, 0.1551, 0.5245], ["O", 0.4707, 0.7514, 0.0701], ["O", 0.2082, 0.5722, 0.3682], ["Sn", 0.3205, 0.4026, 0.7004], ["Sn", 0.8824, 0.5907, 0.6025], ["O", 0.8636, 0.7541, 0.9769], ["Sn", 0.1201, 0.453, 0.4651], ["O", 0.5843, 0.3555, 0.488], ["O", 0.4469, 0.0524, 0.5732], ["O", 0.476, 0.17, 0.3806], ["O", 0.0393, 0.0899, 0.2935], ["Hf", 0.8284, 0.8673, 0.4895], ["O", 0.9892, 0.9434, 0.4754], ["O", 0.1724, 0.9756, 0.6038], ["O", 0.1413, 0.2815, 0.4538], ["O", 0.5735, 0.9595, 0.2389], ["Sn", 0.3137, 0.9347, 0.5055], ["O", 0.5582, 0.4997, 0.295], ["O", 0.3797, 0.3801, 0.3387], ["O", 0.1981, 0.8156, 0.4275], ["Hf", 0.3871, 0.5432, 0.4066], ["O", 0.4022, 0.4826, 0.093], ["O", 0.7759, 0.9919, 0.3744], ["Hf", 0.8699, 0.791, 0.7974], ["O", 0.897, 0.2041, 0.4316], ["O", 0.8233, 0.3116, 0.6694], ["Sn", 0.5772, 0.7592, 0.6299], ["O", 0.2847, 0.4866, 0.5492], ["O", 0.3456, 0.2654, 0.5755], ["O", 0.2842, 0.8585, 0.177], ["O", 0.6663, 0.3954, 0.918], ["O", 0.0715, 0.6803, 0.1704], ["O", 0.0021, 0.1527, 0.6378], ["Hf", 0.0675, 0.0954, 0.4745], ["O", 0.4935, 0.3573, 0.7278], ["O", 0.6383, 0.156, 0.9715], ["O", 0.8786, 0.5232, 0.0754], ["O", 0.8609, 0.9635, 0.8803], ["O", 0.745, 0.3562, 0.3125], ["Sn", 0.3373, 0.3255, 0.1042], ["Sn", 0.8326, 0.9265, 0.0495], ["Sn", 0.9892, 0.3149, 0.7346], ["Sn", 0.8983, 0.6848, 0.1484], ["O", 0.7761, 0.4919, 0.5009], ["O", 0.2416, 0.0703, 0.4145], ["Hf", 0.794, 0.5052, 0.9109], ["Sn", 0.3045, 0.2293, 0.3962], ["O", 0.5166, 0.6326, 0.5033], ["Hf", 0.5904, 0.782, 0.9298], ["O", 0.6833, 0.8111, 0.7757], ["Hf", 0.5677, 0.0859, 0.11], ["O", 0.9341, 0.4181, 0.8611], ["O", 0.4999, 0.2621, 0.1504], ["O", 0.0128, 0.4575, 0.6082], ["Hf", 0.595, 0.0222, 0.4119], ["O", 0.2961, 0.0501, 0.8281], ["O", 0.808, 0.5974, 0.2768], ["Sn", 0.3166, 0.6984, 0.7833], ["O", 0.9457, 0.2726, 0.1788], ["O", 0.2481, 0.7872, 0.9176], ["O", 0.0248, 0.1741, 0.8591], ["O", 0.86, 0.9134, 0.6566], ["O", 0.3747, 0.6677, 0.2737], ["O", 0.6586, 0.9187, 0.0269], ["Sn", 0.4595, 0.8287, 0.2369], ["O", 0.9948, 0.461, 0.3483], ["O", 0.7353, 0.7059, 0.5408], ["O", 0.6719, 0.1541, 0.258], ["Sn", 0.1978, 0.7288, 0.2747], ["Sn", 0.9725, 0.0329, 0.7624], ["Hf", 0.083, 0.812, 0.5967], ["O", 0.952, 0.7215, 0.4889], ["O", 0.5481, 0.1422, 0.7535], ["O", 0.2234, 0.7208, 0.6403], ["O", 0.2962, 0.531, 0.8115], ["O", 0.6423, 0.8967, 0.5307], ["O", 0.7946, 0.6077, 0.7664], ["Sn", 0.5669, 0.3131, 0.3092]]}, "run_times": ["r²SCAN and HSE06 on the channel's crystal in our DFT code (8 atoms): 26 s on 16 vCPUs (Intel Xeon).", "melt, quench and vibrations of the glass with PET-MAD, 6 runs (105 atoms): 1,326 to 1,436 s each on 4 vCPUs (Intel Xeon).", "r²SCAN relaxation of the glass in our DFT code, 6 runs (105 atoms): 171 to 917 s each on 16 vCPUs (AMD EPYC, Intel Xeon).", "levels of the glass in our DFT code, once with HSE06 and twice with dielectric-dependent PBE0, 6 runs (105 atoms): 366 to 795 s each on 16 vCPUs (AMD EPYC, Intel Xeon).", "melt and quench of the insulator on the channel with PET-MAD, 10 runs (224 atoms): 489 to 1,281 s each on 16 vCPUs (AMD EPYC, Intel Xeon).", "r²SCAN relaxation of the stack in our DFT code, 10 runs (224 atoms): 305 to 777 s each on 16 vCPUs (AMD EPYC, Intel Xeon)."]}